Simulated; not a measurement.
{"formula": "CaMnBi2", "space_group": "P4/nmm", "property": "surface energy and work function", "of": {"face": "(0 0 1)", "termination": "half a plane of Bi, with Ca at 2.55 Å beneath it as cut"}, "method": {"name": "r²SCAN+rVV10 on a slab", "program": "dft", "known_error": "In our r²SCAN tests on four faces of Fe and Ni, work functions were 0.25 to 1.0 eV too low, and Fe's mean surface energy matched measurement; other magnets' are untested."}, "notes": ["The slab was started in the crystal's magnetic order, and no other was tried at the face.", "The surface stress is rough: in our test on one face of a metal, it went from 0.8 to 1.9 N/m with the mesh and the thickness.", "The moments are sizes, for each element's outermost atoms, however deep those lie. Each is within a sphere whose radius is about 0.4 of its atom's shortest bond, so a change in that bond at the face changes the value by that alone.", "The cut leaves half of one plane on each side, and a face that ends in a whole plane can have very different values.", "The cut breaks 20.0 Ca–Bi (3.39 Å) and 10.0 Bi–Bi (3.16 Å) bonds per nm², for the two new faces together.", "The slab is bare and stoichiometric. A learned potential (PET-OMat) chose its cut and starting positions, from which r²SCAN+rVV10 relaxed it, with its middle held. A reconstruction may have been missed, and no other thickness was tried.", "The values leave out spin–orbit coupling.", "The remaining notes are on the crystal's structure and ground state.", "r²SCAN+rVV10 can give a metal moments that are too large, or that the real one lacks, and can choose the wrong order."], "structure": {"origin_choice": 2, "cell": {"a": 4.472, "c": 11.052}, "sites": [["Ca", "2c", 0.25, 0.25, 0.2696], ["Mn", "2a", 0.75, 0.25, 0], ["Bi", "2b", 0.75, 0.25, 0.5], ["Bi", "2c", 0.25, 0.25, 0.8404]], "relaxed_in": "r²SCAN+rVV10", "starting_structure": "a measured one from the Crystallography Open Database", "slab": {"atoms": 16, "thickness_A": 11.1, "surface_cell": {"a": 4.47, "b": 8.94, "gamma": 90.0}}}, "values": {"surface_energy_J_per_m2": 0.88, "work_function_eV": 4.5, "tensile_surface_stress_averaged_over_directions_N_per_m": 1.1, "outer_atoms_move_out_from_slab_middle_A": {"Bi": {"least": -0.14, "greatest": 0.07}}, "moment_within_spheres_of_topmost_atoms_μB": {"Mn": 4.17}, "their_moment_within_spheres_in_the_crystal_μB": {"Mn": 4.23}}, "ground_state": {"method": "r²SCAN+rVV10", "program": "dft", "energy_above_hull_meV_per_atom": 0, "magnetic_order": "antiferromagnetic"}, "notes_on_the_results": {"notes": ["Another cut of this face gives 0.91 J/m², as the mean of its two sides.", "The remaining notes are on the crystal's structure and ground state.", "Spin–orbit coupling takes the ground state's density of states at the Fermi level from 0.23 to 0.31 per eV per atom."]}, "run_times": {"this_property": ["The learned potential PET-OMat, first guess at the structure, which DFT may not use (8 atoms): 8 s on 4 vCPUs (AMD EPYC).", "The learned potential PET-OMat, screening and relaxations of candidate slabs, 3 runs (at most 96 atoms): from 34 s (1 face) to 5.0 min (12 faces) on 16 vCPUs (AMD EPYC), summing to 6.1 min.", "r²SCAN+rVV10 relaxation in a fixed cell, 4 runs (spin-polarised, cell with vacuum): from 27 s (8 atoms, 81 k-points, 4 steps) to 2.6 min (16 atoms, 45 k-points, 6 steps) on 16 vCPUs, summing to 6.8 min.", "r²SCAN+rVV10 single point, 8 runs (spin-polarised): from 19 s (8 atoms, 169 k-points, cell with vacuum) to 2.0 min (24 atoms, 65 k-points, cell with vacuum) on 16 vCPUs, summing to 8.2 min.", "r²SCAN+rVV10 single point with band energies, 2 runs (24 atoms, bands at 21 k-points, spin-polarised, cell with vacuum): 2.3 min (65 k-points) and 3.0 min (52 k-points) on 16 vCPUs (Intel Xeon).", "Together these used 7.1 vCPU-hours.", "These runs were for 4 cuts of its faces together."]}}